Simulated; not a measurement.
{"series": "abstraction by a radical, as the site's atoms change (reaction: Cl(g) + H* → HCl(g); crystal: Si; face: (001)-2×1; cover of the other sites: H)", "what_changes": "the site's atoms", "about": "These values are gathered from the members' own records, and the series may have further members that aren't given here. A pair of members is compared in the methods that have both. The methods disagree on it if two put it in opposite orders, each by more than any stated margin, and it's otherwise too close to tell if one is within that margin. Signs are counted likewise. A percentage is null where the mean size is within the margin. Agreement between methods doesn't show that they're right.", "quantities": [{"quantity": "the largest rise on the whole way from the reactants to the products, any desorption included, in eV", "methods_and_checks": ["Plane-wave PAW DFT on slabs in the DFT code, with no zero-point terms. A learned potential proposed the structures, r²SCAN+rVV10 converged them, and any other method is a single point on those. This sort of step missed our check against measurements. Against 3 measured activation energies for an H atom to take hydrogen from silicon or diamond, with zero-point terms added and the lowest of our mechanisms for each, r²SCAN+rVV10 was off by 0.15 eV on average (131% of their mean size), and too low in each. Most of that error is diamond's, as silicon has almost no barrier. RPBE has no dispersion term, so can put a state that dispersion binds, as it does a large adsorbed molecule, far too high. The methods' agreement is therefore also counted without it. A value “on a cluster” is a hybrid's on the slab, corrected to the named method on a cluster that is cut from it, and so isn't independent of that hybrid's."], "members": [{"member": "at a surface Ge atom next to Ge", "note": "No saddle was found.", "r²SCAN+rVV10": 0.22, "CCSD(T) on a cluster": 0.18, "HSE06-D3(BJ)": 0.26, "rev-vdW-DF2": 0.22, "RPBE": 0.0, "ωB97M-V on a cluster": 0.19}, {"member": "at a surface Ge atom next to Si", "note": "No saddle was found.", "r²SCAN+rVV10": 0.22, "CCSD(T) on a cluster": 0.19, "HSE06-D3(BJ)": 0.26, "rev-vdW-DF2": 0.22, "RPBE": 0.0, "ωB97M-V on a cluster": 0.19}, {"member": "at a surface Si atom", "note": "A path with no barrier was found. The rise from the adsorbed complex is unknown."}], "agreement": {"margin": 0.03, "all methods but CCSD(T) on a cluster and RPBE and ωB97M-V on a cluster": {"on_each_member's_sign": {"agree": 2, "disagree": 0}, "on_each_pair's_order": {"agree": 0, "disagree": 0, "too_close_to_tell": 1}}, "all methods": {"on_each_member's_sign": {"agree": 0, "disagree": 0, "too_close_to_tell": 2}, "on_each_pair's_order": {"agree": 0, "disagree": 0, "too_close_to_tell": 1}}, "HSE06-D3(BJ) against r²SCAN+rVV10": {"on_each_member's_sign": {"agree": 2, "disagree": 0}, "on_each_pair's_order": {"agree": 0, "disagree": 0, "too_close_to_tell": 1}, "mean_difference": 0.04, "mean_absolute_difference_as_percent_of_the_mean_size": 18.2, "mean_absolute_difference_in_changes_between_members_as_percent_of_their_mean_size": null}, "rev-vdW-DF2 against r²SCAN+rVV10": {"on_each_member's_sign": {"agree": 2, "disagree": 0}, "on_each_pair's_order": {"agree": 0, "disagree": 0, "too_close_to_tell": 1}, "mean_difference": 0.0, "mean_absolute_difference_as_percent_of_the_mean_size": 0.0, "mean_absolute_difference_in_changes_between_members_as_percent_of_their_mean_size": null}, "CCSD(T) on a cluster against r²SCAN+rVV10": {"on_each_member's_sign": {"agree": 2, "disagree": 0}, "on_each_pair's_order": {"agree": 0, "disagree": 0, "too_close_to_tell": 1}, "mean_difference": -0.035, "mean_absolute_difference_as_percent_of_the_mean_size": 15.9, "mean_absolute_difference_in_changes_between_members_as_percent_of_their_mean_size": null}, "RPBE against r²SCAN+rVV10": {"on_each_member's_sign": {"agree": 0, "disagree": 0, "too_close_to_tell": 2}, "on_each_pair's_order": {"agree": 0, "disagree": 0, "too_close_to_tell": 1}, "mean_difference": -0.22, "mean_absolute_difference_as_percent_of_the_mean_size": 100.0, "mean_absolute_difference_in_changes_between_members_as_percent_of_their_mean_size": null}, "ωB97M-V on a cluster against r²SCAN+rVV10": {"on_each_member's_sign": {"agree": 2, "disagree": 0}, "on_each_pair's_order": {"agree": 0, "disagree": 0, "too_close_to_tell": 1}, "mean_difference": -0.03, "mean_absolute_difference_as_percent_of_the_mean_size": 13.6, "mean_absolute_difference_in_changes_between_members_as_percent_of_their_mean_size": null}}}, {"quantity": "the reaction energy, in eV", "methods_and_checks": ["Plane-wave PAW DFT on slabs in the DFT code, with no zero-point terms. A learned potential proposed the structures, r²SCAN+rVV10 converged them, and any other method is a single point on those. This sort of step missed our check against measurements. Against 3 measured activation energies for an H atom to take hydrogen from silicon or diamond, with zero-point terms added and the lowest of our mechanisms for each, r²SCAN+rVV10 was off by 0.15 eV on average (131% of their mean size), and too low in each. Most of that error is diamond's, as silicon has almost no barrier. RPBE has no dispersion term, so can put a state that dispersion binds, as it does a large adsorbed molecule, far too high. The methods' agreement is therefore also counted without it. A value “on a cluster” is a hybrid's on the slab, corrected to the named method on a cluster that is cut from it, and so isn't independent of that hybrid's."], "members": [{"member": "at a surface Ge atom next to Ge", "r²SCAN+rVV10": -1.38, "CCSD(T) on a cluster": -1.25, "HSE06-D3(BJ)": -1.38, "rev-vdW-DF2": -1.46, "RPBE": -1.47, "ωB97M-V on a cluster": -1.35}, {"member": "at a surface Ge atom next to Si", "r²SCAN+rVV10": -1.39, "CCSD(T) on a cluster": -1.26, "HSE06-D3(BJ)": -1.38, "rev-vdW-DF2": -1.46, "RPBE": -1.47, "ωB97M-V on a cluster": -1.35}, {"member": "at a surface Si atom", "note": "Its own record lists a doubt.", "r²SCAN+rVV10": -1.1, "HSE06-D3(BJ)": -1.11, "rev-vdW-DF2": -1.13, "RPBE": -1.13, "ωB97M-V on a cluster": -0.99}], "agreement": {"margin": 0.03, "all methods but CCSD(T) on a cluster and RPBE and ωB97M-V on a cluster": {"on_each_member's_sign": {"agree": 3, "disagree": 0}, "on_each_pair's_order": {"agree": 2, "disagree": 0, "too_close_to_tell": 1}}, "all methods": {"on_each_member's_sign": {"agree": 3, "disagree": 0}, "on_each_pair's_order": {"agree": 2, "disagree": 0, "too_close_to_tell": 1}}, "HSE06-D3(BJ) against r²SCAN+rVV10": {"on_each_member's_sign": {"agree": 3, "disagree": 0}, "on_each_pair's_order": {"agree": 2, "disagree": 0, "too_close_to_tell": 1}, "mean_difference": 0.0, "mean_absolute_difference_as_percent_of_the_mean_size": 0.5, "mean_absolute_difference_in_changes_between_members_as_percent_of_their_mean_size": 6.9}, "rev-vdW-DF2 against r²SCAN+rVV10": {"on_each_member's_sign": {"agree": 3, "disagree": 0}, "on_each_pair's_order": {"agree": 2, "disagree": 0, "too_close_to_tell": 1}, "mean_difference": -0.06, "mean_absolute_difference_as_percent_of_the_mean_size": 4.7, "mean_absolute_difference_in_changes_between_members_as_percent_of_their_mean_size": 17.2}, "RPBE against r²SCAN+rVV10": {"on_each_member's_sign": {"agree": 3, "disagree": 0}, "on_each_pair's_order": {"agree": 2, "disagree": 0, "too_close_to_tell": 1}, "mean_difference": -0.0667, "mean_absolute_difference_as_percent_of_the_mean_size": 5.2, "mean_absolute_difference_in_changes_between_members_as_percent_of_their_mean_size": 20.7}, "ωB97M-V on a cluster against r²SCAN+rVV10": {"on_each_member's_sign": {"agree": 3, "disagree": 0}, "on_each_pair's_order": {"agree": 2, "disagree": 0, "too_close_to_tell": 1}, "mean_difference": 0.06, "mean_absolute_difference_as_percent_of_the_mean_size": 4.7, "mean_absolute_difference_in_changes_between_members_as_percent_of_their_mean_size": 27.6}, "CCSD(T) on a cluster against r²SCAN+rVV10": {"on_each_member's_sign": {"agree": 2, "disagree": 0}, "on_each_pair's_order": {"agree": 0, "disagree": 0, "too_close_to_tell": 1}, "mean_difference": 0.13, "mean_absolute_difference_as_percent_of_the_mean_size": 9.4, "mean_absolute_difference_in_changes_between_members_as_percent_of_their_mean_size": null}}}]}